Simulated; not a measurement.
{"property": "XPS core-level shifts at a defect", "host": "crystalline InGaZnO₄, with Ga and Zn ordered in rows", "formula": "InGaZnO4", "space_group": "P2/m", "defect": "Pt on a site of Ga", "symbol": "Pt_Ga(-1)", "charge": -1, "series": ["Core-level shifts of the host's atoms around a guest on a site of Ga in crystalline InGaZnO₄, with Ga and Zn ordered in rows"], "method": "Every value is calculated by DFT, and not measured, in the plane-wave PAW program VASP 6.6.1. The cell has 168 sites, on a lattice from r²SCAN in our DFT code, with one mean-value k-point, a cutoff of 410 eV, a finer grid for the density than usual and the PAW files Ga_d_GW, In_d, O, Pt and Zn. The start is the lowest state of this charge in an earlier search of many sites, shapes and spins, in r²SCAN and HSE06. Its relaxation is in the meta-GGA r²SCAN, as a closed shell. That state's bonds, charges and core levels are used to choose at most three atoms, within 5.5 Å of the defect. On that structure, r²SCAN, the screened hybrid HSE06 and the GGA PBEsol give each one's binding energy as the difference of two total energies (ΔSCF), without and with a whole core hole. Its electron leaves the cell, the valence electrons relax, and the atoms and the other core electrons are held. The hole has no spin, and there is no spin–orbit coupling. Such an energy holds a constant of the PAW file, so only its shift is given, from a reference in the same supercell. Our own code aligns each cell with the perfect one by its far atoms' core levels, and takes out the potential of a charged defect's images, as Kumagai and Oba's point charges (Phys. Rev. B 89, 195205) in the crystal's calculated static permittivity. Bader charges are from critic2, with the smooth valence density summed in the whole density's basins, so they can differ from all-electron ones. The warm-ups start from neutral atoms' density, which in a charged cell draws a harmless warning from VASP's mixer (BRMIX).", "definitions": "A positive shift is to a higher binding energy. It's that between two peaks of one sample, with one Fermi level, in the limit of few defects. A defect that moves the Fermi level also moves all the peaks together, which isn't counted. A charged defect's own potential is counted, with no screening by free carriers or by a nearby defect of the other sign. The initial-state part is from the Kohn–Sham core level in the ground state, and the screening part is the rest, which is negative where the electrons screen the hole better than at the reference. The final state is the one that an SCF with a closed shell reached, and there are no satellites, widths or intensities. Few atoms lie beside a dilute defect, so a shift doesn't show that its peak could be seen. A small v is a vacancy.", "lab_check": "This method missed its lab check, whose mark was a mean miss of 25%. On 36 shifts of a host's atom with one or two known bonds changed, r²SCAN's mean miss was 0.63 eV, or 56% of the measured shifts' mean size (59% in HSE06 and 52% in PBEsol). Of the 34 that were measured at 0.3 eV or more, it gave 33 the right sign and 1 almost no shift, but it gave the smaller shift of Si–H in silicon the wrong sign. All are lines of O, C, Si, Ge or As, so no metal's line was checked, and none was measured at a lone defect in a bulk crystal. They are of the same bond at a surface, at an interface or in a film, where its strain, screening and charge differ. Our shift was too large in 13 of the 14 where our defect was charged (mostly O–H), and too small in 15 of the 22 where it was neutral. On 6 shifts between two forms of a guest, mostly in heavily doped or implanted samples, r²SCAN's mean miss was 2.55 eV (89%), with every sign right. Most of that miss is from two shifts in SiO₂ between forms of opposite charge, which it made about 2.5 times too large.", "known_error": "In our tests in r²SCAN, a cell about twice as large moved 35 shifts at 16 charged defects by a mean 0.02 eV (1.5% of their mean size) and at most 0.08, and 12 shifts at 6 neutral ones by a mean 0.04 eV (6%) and at most 0.15, at a deep defect in silicon. A cutoff of 600 eV with harder PAW files for the light elements moved 20 shifts by a mean 0.01 eV (0.7%). Like atoms' core levels in the perfect cells differ by up to 0.04 eV, and mostly by under 0.01, so a shift of under 0.1 eV means little. Searching 47 defects again, with three times the random moves, found a state that was over 0.1 eV lower at 5 of their 154 stable charges (3%), all in oxides.", "notes": ["Pt's own line isn't given, as this defect is the reference for Pt's other forms in this crystal."], "lines": [{"line": "O 1s", "atom": "O2", "which": "the O whose bonds the defect changes most, or one of several such, which is on or near a site of its own, 2.0 Å from the nearest part of the defect", "neighbours_in_r²SCAN": "1 Ga at 1.81 Å, 2 Zn at 1.98 to 2.23 Å and 1 Pt at 2.03 Å", "Bader_charge_in_r²SCAN_e": -1.18, "against": "the line of O on the same kind of site in the perfect crystal", "shift_eV": {"r²SCAN": -0.62, "HSE06": -0.64, "PBEsol": -0.52}, "shift_from_the_mean_line_of_all_its_sites_eV": {"r²SCAN": -0.35, "HSE06": -0.37, "PBEsol": -0.25}, "agreement_between_methods": "The three methods agree on the sign. They span 0.12 eV, or 20% of their mean size.", "parts_in_r²SCAN_eV": {"initial_state": -0.41, "screening": -0.21}, "alignment_and_images_included_in_r²SCAN_eV": -0.24, "reference_sites_in_r²SCAN": [{"share": 0.25, "neighbours": "2 Ga at 1.88 to 2.15 Å and 2 Zn at 1.97 to 1.98 Å", "Bader_charge_e": -1.3, "shift_from_the_mean_eV": 0.07}, {"is_this_atom's": true, "share": 0.25, "neighbours": "2 Ga at 1.89 to 1.90 Å and 2 Zn at 1.99 to 2.34 Å", "Bader_charge_e": -1.3, "shift_from_the_mean_eV": 0.27}, {"share": 0.25, "neighbours": "1 Zn at 1.98 Å and 3 In at 2.15 to 2.17 Å", "Bader_charge_e": -1.28, "shift_from_the_mean_eV": -0.24}, {"share": 0.25, "neighbours": "1 Ga at 1.94 Å and 3 In at 2.21 to 2.23 Å", "Bader_charge_e": -1.3, "shift_from_the_mean_eV": -0.1}]}, {"line": "O 1s", "atom": "O6", "which": "of the O at and around the defect, the one with the largest initial-state shift, which is on or near a site of its own, 2.7 Å from the nearest part of the defect", "neighbours_in_r²SCAN": "2 Zn at 1.89 Å and 1 Ga at 1.90 Å", "Bader_charge_in_r²SCAN_e": -1.27, "against": "the line of O on the same kind of site in the perfect crystal", "shift_eV": {"r²SCAN": -1.45, "HSE06": -1.49, "PBEsol": -1.35}, "shift_from_the_mean_line_of_all_its_sites_eV": {"r²SCAN": -1.37, "HSE06": -1.43, "PBEsol": -1.26}, "agreement_between_methods": "The three methods agree on the sign. They span 0.14 eV, or 10% of their mean size.", "parts_in_r²SCAN_eV": {"initial_state": -1.34, "screening": -0.11}, "alignment_and_images_included_in_r²SCAN_eV": -0.24, "reference_sites_in_r²SCAN": [{"is_this_atom's": true, "share": 0.25, "neighbours": "2 Ga at 1.88 to 2.15 Å and 2 Zn at 1.97 to 1.98 Å", "Bader_charge_e": -1.3, "shift_from_the_mean_eV": 0.07}, {"share": 0.25, "neighbours": "2 Ga at 1.89 to 1.90 Å and 2 Zn at 1.99 to 2.34 Å", "Bader_charge_e": -1.3, "shift_from_the_mean_eV": 0.27}, {"share": 0.25, "neighbours": "1 Zn at 1.98 Å and 3 In at 2.15 to 2.17 Å", "Bader_charge_e": -1.28, "shift_from_the_mean_eV": -0.24}, {"share": 0.25, "neighbours": "1 Ga at 1.94 Å and 3 In at 2.21 to 2.23 Å", "Bader_charge_e": -1.3, "shift_from_the_mean_eV": -0.1}]}, {"line": "Zn 2p", "atom": "Zn18", "which": "of the Zn at and around the defect, the one with the largest initial-state shift, which is on or near a site of its own, 3.7 Å from the nearest part of the defect", "neighbours_in_r²SCAN": "5 O at 1.89 to 2.45 Å", "Bader_charge_in_r²SCAN_e": 1.32, "against": "the line of Zn in the perfect crystal", "shift_eV": {"r²SCAN": -0.61, "HSE06": -0.63, "PBEsol": -0.57}, "agreement_between_methods": "The three methods agree on the sign. They span 0.06 eV, or 10% of their mean size.", "parts_in_r²SCAN_eV": {"initial_state": -0.55, "screening": -0.06}, "alignment_and_images_included_in_r²SCAN_eV": -0.23, "reference_sites_in_r²SCAN": [{"neighbours": "5 O at 1.97 to 2.34 Å", "Bader_charge_e": 1.33}]}], "structure_in_r²SCAN": {"shape": "One Pt lies 0.46 Å from a 5-fold site of Ga, with 4 O at 2.03 to 2.07 Å.", "largest_force_eV_per_Å": 0.03, "nearest_and_most_shifted_atoms": {"columns": "atom, x, y and z (Å from the defect's middle), Bader charge (e), and initial-state shift (eV; Ga 2p, In 3d, O 1s and Zn 2p) from its own site in the perfect crystal, or for one of the defect's own atoms from its reference", "rows": ["Pt1 0.000 0.000 0.000 +0.79 –", "O2 -1.381 1.468 -0.199 -1.18 -0.41", "O3 0.566 -1.935 -0.214 -1.18 -0.39", "O4 0.230 0.138 2.039 -1.17 +0.00", "O5 0.319 0.182 -2.039 -1.18 +0.22", "O6 2.293 1.326 -0.382 -1.27 -1.34", "Zn7 -2.868 0.206 0.122 +1.33 -0.42", "Zn8 -1.261 -2.604 0.135 +1.33 -0.40", "Zn9 -1.330 1.257 -2.422 +1.34 -0.37", "Zn10 0.412 -1.787 -2.429 +1.34 -0.39", "Ga11 2.019 1.170 -2.253 +1.93 -0.50", "Ga12 2.171 -2.705 0.130 +1.92 -0.46", "O13 -3.004 -1.740 -0.262 -1.30 -0.33", "Ga14 -1.257 3.249 0.120 +1.92 -0.46", "In15 -1.305 1.176 3.153 +1.93 -0.27", "In16 0.357 -1.708 3.163 +1.93 -0.28", "Zn17 2.032 3.117 0.153 +1.32 -0.54", "Zn18 3.717 0.205 0.153 +1.32 -0.55", "O19 -1.243 3.210 -2.152 -1.31 -0.56", "O20 2.148 -2.688 -2.178 -1.31 -0.60", "O21 1.937 3.113 -2.284 -1.31 -0.63", "O22 3.660 0.127 -2.292 -1.31 -0.66"]}, "primitive_cell_Å": ["6.6346 0.0248 0.0275", "-1.6479 2.8543 0.0000", "1.6985 0.9806 8.6074"], "supercell_matrix": [[-2, -3, 1], [0, 3, -1], [-1, -3, -1]], "nearest_image_Å": 13.2}, "run_times": ["r²SCAN relaxation in VASP, with core levels and a triplet's single point (168 atoms): 1,773 s on 16 vCPUs (AMD EPYC).", "r²SCAN relaxation of the perfect cell in VASP, with core levels (168 atoms): 1,183 s on 16 vCPUs (AMD EPYC).", "r²SCAN single point in VASP, and its Bader charges in critic2, 2 runs (168 atoms): 760 to 796 s each on 16 vCPUs (AMD EPYC).", "r²SCAN single points without a core hole and with each, in VASP, from a semilocal warm-up, 3 runs (168 atoms): 1,094 to 2,516 s each on 16 vCPUs (AMD EPYC, Intel Xeon).", "HSE06 single point without a core hole, in VASP, from a semilocal warm-up, 2 runs (168 atoms): 2,706 to 3,777 s each on 16 vCPUs (AMD EPYC).", "HSE06 single point with a core hole, in VASP, from a semilocal warm-up, 8 runs (168 atoms): 2,747 to 3,747 s each on 16 vCPUs (AMD EPYC, Intel Xeon).", "PBEsol single points without a core hole and with each, in VASP, from a semilocal warm-up, 3 runs (168 atoms): 739 to 3,202 s each on 16 vCPUs (AMD EPYC).", "PBEsol single point without a core hole, in VASP, from a semilocal warm-up (168 atoms): 293 s on 16 vCPUs (AMD EPYC)."]}